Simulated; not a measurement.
{"material": "amorphous SiO₂/largely crystalline HfO₂ with an oxide layer of 75% Ac and 25% Pb", "family": "dipole layers between amorphous silica and largely crystalline hafnia", "design": {"dopant": "Pb", "codopant": "Ac", "share": 75}, "added_cations_1e14_per_cm2": {"Ac": 5.44, "Pb": 1.81}, "method": "Learned potentials made this structure. NEP89 quenched the two films, and PET-MAD relaxed them, and then, with every mass set to 25 u, melted the middle of the stack at 5000 K, held it at 3200 K for 4.5 ps, cooled it to 1400 K in 9 ps and then to 100 K, and relaxed it. r²SCAN at 500 eV (PAW, Γ point, dipole correction) then relaxed it for up to 12 steps, towards 0.12 eV/Å. Atoms tagged 0 stayed where the potentials put them, and those tagged 2 moved as one body. The undoped stacks' and crystalline oxides' values were calculated beforehand in the DFT code, with the same PAW files. A threshold shift is the vacuum step of a blank, which is the same stack with a layer of HfO₂, less this stack's.", "check_against_measurements": "This method missed its check: for six elements, differences between mean shifts were 0.32 V off, where 0.25 was allowed and predicting no change gives 0.44. That supports a large change's direction, and not its size. The other quantities are unchecked. No measured shift was compared for Ac. No measured shift was compared for Pb.", "limits": "There is no silicon channel, gate metal or fixed charge, and the layer was put at the interface by hand. The potentials have no explicit long-range electrostatics. PET-MAD's energies favour large dipoles more than r²SCAN's do, so it probably exaggerates differences between layers. The slab's free faces can set its gap. The melt's height is fixed by an assumed volume for each oxide, which the added thickness mostly repeats.", "note": "This is one small glass. Its step scatters from glass to glass by 0.6 to 1.2 V, depending on the layer, so only the mean of many is a prediction. A state's shares are as the DFT code divides it among the atoms, and another division would give other shares.", "zero_of_the_shifts": "The blank only adds HfO₂ to HfO₂, which should shift nothing, yet its vacuum step lies 0.26 ± 0.05 V from that of the stack with no layer, for an unknown cause. So the zero of these shifts is unsure by about that much, and those from the blank were mostly more negative than the measured ones.", "threshold_shift_of_all_cells_V": {"mean": -0.815, "standard_error": 0.072, "cells": 127, "mean_from_the_stack_with_no_layer": -0.549}, "r2SCAN": {"vacuum_step_hafnia_less_silica_eV": -1.698, "slab_gap_eV": 3.506, "highest_filled_state_shares": {"Si": 0.04, "O": 0.95, "Hf": 0.0, "Ac": 0.01, "Pb": 0.0}, "lowest_empty_state_shares": {"Si": 0.0, "O": 0.4, "Hf": 0.59, "Ac": 0.0, "Pb": 0.01}, "threshold_shift_V": -0.081, "largest_force_left_eV_per_angstrom": 0.162, "dopants": {"Ac": {"effective_coordination_number": 5.88, "oxygen_bond_angstrom": 2.566, "share_of_its_oxygens_on_Si": 0.59, "share_of_its_oxygens_on_Hf": 0.53}, "Pb": {"effective_coordination_number": 3.75, "oxygen_bond_angstrom": 2.378, "share_of_its_oxygens_on_Si": 0.62, "share_of_its_oxygens_on_Hf": 0.38}}, "Si_O_Si_bridges": 39, "oxygens_on_one_Si": 18, "O_O_bonds": 0}, "structure_from_the_learned_potentials": {"cell_angstrom": [10.5, 10.5, 30.0], "elements": "Si O O Si O O O O O O O O O O Si O O O O Si O Si O Si O O O Si O O Si O Si Si O O O O O Si O O Si Si Si Si Si O O O O O O Si Si O O O Si Si Si Si O O O O O O Si Si O O O O O Hf O O Hf Hf O O O Hf Hf O Hf O Hf O O Hf O O O O O O O O O O Hf Hf O Hf O Hf Hf Hf O O Hf O O O O O O O O Hf O O O O O O Hf O O Hf O Hf Hf O Hf O Hf Hf Hf O O O O O Ac O Ac Ac O O O O Ac Ac Pb Pb O O O O Ac", "tags": "0110000011001011011111110101001001100110111010111110011011000011000001101222211212122212221112222212212111211111211122111211212112221111222121221111111111111111111", "positions_angstrom": [[5.218, 5.362, 8.075], [5.249, 1.246, 12.407], [8.152, 3.779, 9.387], [4.324, 3.213, 6.186], [1.137, 1.319, 6.002], [6.629, 0.207, 6.204], [0.399, 10.289, 8.156], [4.559, 6.758, 7.516], [2.63, 4.663, 9.714], [0.473, 7.496, 15.226], [2.836, 3.386, 5.544], [2.194, 7.564, 6.732], [2.824, 1.76, 12.72], [7.838, 1.337, 8.322], [1.531, 3.502, 9.374], [7.822, 7.706, 12.007], [4.456, 1.588, 6.315], [1.081, 8.451, 9.87], [9.059, 8.835, 9.946], [0.08, 2.644, 14.487], [10.341, 7.731, 12.064], [4.402, 9.834, 9.57], [3.548, 0.529, 10.412], [6.715, 1.941, 12.198], [0.028, 6.51, 5.583], [6.772, 3.491, 12.679], [10.154, 7.907, 7.737], [3.946, 1.637, 11.536], [5.563, 3.87, 5.31], [4.366, 4.037, 7.608], [10.031, 8.463, 16.141], [4.326, 9.26, 6.363], [7.028, 4.199, 6.012], [9.283, 4.921, 9.18], [3.504, 1.686, 17.657], [3.38, 8.829, 8.728], [7.637, 2.713, 6.22], [9.473, 1.762, 10.481], [5.259, 5.276, 9.7], [1.472, 2.885, 6.28], [8.902, 6.152, 10.177], [3.98, 1.306, 15.12], [0.273, 1.725, 11.477], [0.607, 7.782, 6.414], [2.699, 1.048, 14.165], [0.201, 0.11, 6.535], [4.337, 0.692, 16.624], [10.486, 2.646, 12.848], [0.649, 9.665, 16.37], [7.726, 0.992, 13.006], [4.256, 3.089, 10.903], [1.792, 2.91, 7.872], [9.182, 0.542, 6.223], [9.119, 7.555, 11.016], [8.136, 2.17, 9.662], [9.522, 5.233, 7.633], [6.882, 1.847, 10.593], [1.478, 2.354, 10.535], [10.381, 8.952, 8.969], [7.81, 1.194, 6.72], [5.103, 0.162, 6.756], [3.623, 8.076, 7.302], [0.174, 4.303, 9.648], [1.412, 1.711, 14.914], [5.194, 0.178, 8.364], [0.514, 9.245, 5.699], [6.644, 5.122, 7.307], [0.252, 3.848, 5.807], [9.777, 5.136, 6.046], [3.99, 4.635, 10.559], [4.032, 5.573, 11.871], [8.309, 4.967, 5.324], [8.488, 2.044, 19.125], [5.412, 8.441, 22.865], [5.413, 5.722, 22.681], [1.915, 6.976, 24.263], [1.914, 5.723, 22.681], [5.318, 7.258, 17.539], [8.779, 5.794, 20.531], [5.41, 1.721, 24.254], [7.242, 10.247, 20.758], [3.66, 0.428, 24.619], [6.686, 3.907, 16.964], [7.161, 9.559, 23.151], [0.162, 4.314, 23.168], [1.909, 3.196, 22.872], [5.258, 5.402, 16.706], [7.158, 2.868, 24.688], [8.908, 1.721, 24.257], [8.911, 3.199, 22.876], [9.405, 10.078, 18.709], [1.989, 0.354, 20.611], [2.563, 7.379, 17.082], [7.161, 8.123, 24.685], [1.905, 0.472, 22.668], [8.916, 5.727, 22.687], [8.908, 0.474, 22.668], [1.914, 8.443, 22.864], [0.341, 4.033, 15.244], [0.159, 2.868, 24.69], [5.41, 0.47, 22.667], [8.744, 4.911, 18.771], [3.661, 4.311, 23.161], [0.174, 8.47, 19.259], [0.09, 4.785, 21.053], [5.325, 5.852, 20.566], [3.663, 8.124, 24.684], [1.934, 5.413, 20.525], [3.837, 3.113, 19.079], [7.219, 3.56, 18.901], [3.687, 6.915, 20.017], [1.124, 6.716, 19.298], [5.412, 6.975, 24.264], [5.248, 4.686, 18.879], [0.51, 1.509, 19.865], [3.71, 4.42, 21.018], [7.158, 0.426, 24.624], [3.665, 5.679, 24.636], [1.99, 9.524, 19.032], [2.956, 7.292, 14.019], [0.181, 9.731, 21.033], [3.662, 9.559, 23.147], [7.128, 4.479, 20.934], [9.434, 1.818, 15.327], [7.162, 5.68, 24.641], [2.038, 4.098, 18.969], [8.912, 8.446, 22.873], [9.201, 7.678, 20.224], [9.126, 0.671, 20.421], [5.412, 3.195, 22.869], [0.17, 5.68, 24.644], [1.908, 1.721, 24.256], [5.171, 9.639, 18.998], [3.699, 8.31, 18.488], [5.291, 0.468, 20.511], [5.941, 0.675, 16.749], [0.163, 9.561, 23.149], [0.157, 0.426, 24.624], [8.914, 6.978, 24.269], [2.325, 8.502, 15.43], [7.161, 4.313, 23.166], [3.695, 9.748, 21.106], [3.659, 2.869, 24.685], [0.166, 8.124, 24.683], [2.454, 9.964, 13.966], [8.658, 9.004, 15.552], [1.024, 5.472, 17.075], [5.737, 2.195, 19.542], [2.336, 8.592, 11.691], [7.265, 8.626, 18.367], [3.644, 9.69, 16.661], [5.451, 5.61, 14.701], [3.449, 1.717, 20.456], [4.813, 8.886, 10.786], [0.309, 1.297, 17.414], [6.404, 5.806, 12.482], [3.171, 5.078, 14.071], [6.977, 2.183, 15.314], [0.489, 0.212, 11.977], [3.463, 4.718, 16.614], [6.838, 6.952, 20.067], [9.778, 7.661, 17.534], [9.105, 9.656, 13.203]]}, "structure_after_r2SCAN": {"cell_angstrom": [10.5, 10.5, 30.0], "elements": "Si O O Si O O O O O O O O O O Si O O O O Si O Si O Si O O O Si O O Si O Si Si O O O O O Si O O Si Si Si Si Si O O O O O O Si Si O O O Si Si Si Si O O O O O O Si Si O O O O O Hf O O Hf Hf O O O Hf Hf O Hf O Hf O O Hf O O O O O O O O O O Hf Hf O Hf O Hf Hf Hf O O Hf O O O O O O O O Hf O O O O O O Hf O O Hf O Hf Hf O Hf O Hf Hf Hf O O O O O Ac O Ac Ac O O O O Ac Ac Pb Pb O O O O Ac", "tags": "0110000011001011011111110101001001100110111010111110011011000011000001101222211212122212221112222212212111211111211122111211212112221111222121221111111111111111111", "positions_angstrom": [[5.218, 5.362, 8.075], [5.244, 1.146, 12.294], [8.179, 3.786, 9.382], [4.324, 3.213, 6.186], [1.137, 1.319, 6.002], [6.629, 0.207, 6.204], [0.399, 10.289, 8.156], [4.559, 6.758, 7.516], [2.656, 4.653, 9.703], [0.524, 7.261, 15.201], [2.836, 3.386, 5.544], [2.194, 7.564, 6.732], [2.874, 1.755, 12.647], [7.838, 1.337, 8.322], [1.54, 3.512, 9.365], [7.897, 7.712, 12.056], [4.456, 1.588, 6.315], [1.08, 8.351, 9.79], [9.072, 8.852, 9.958], [0.152, 2.437, 14.425], [10.408, 7.754, 12.053], [4.466, 9.78, 9.546], [3.518, 0.392, 10.399], [6.684, 1.89, 12.181], [0.028, 6.51, 5.583], [6.726, 3.407, 12.744], [10.154, 7.907, 7.737], [3.948, 1.558, 11.437], [5.563, 3.87, 5.31], [4.366, 4.037, 7.608], [10.132, 8.284, 16.106], [4.326, 9.26, 6.363], [7.028, 4.199, 6.012], [9.305, 4.938, 9.188], [3.707, 1.466, 17.49], [3.38, 8.829, 8.728], [7.637, 2.713, 6.22], [9.52, 1.77, 10.438], [5.267, 5.254, 9.699], [1.472, 2.885, 6.28], [8.917, 6.164, 10.189], [4.16, 1.155, 14.954], [0.319, 1.704, 11.426], [0.607, 7.782, 6.414], [2.826, 0.965, 14.061], [0.201, 0.11, 6.535], [4.502, 0.488, 16.438], [10.559, 2.633, 12.805], [0.744, 9.496, 16.222], [7.666, 0.949, 13.042], [4.298, 2.946, 10.691], [1.792, 2.91, 7.872], [9.182, 0.542, 6.223], [9.169, 7.574, 11.032], [8.17, 2.176, 9.651], [9.522, 5.233, 7.633], [6.936, 1.844, 10.594], [1.522, 2.344, 10.497], [10.381, 8.952, 8.969], [7.81, 1.194, 6.72], [5.103, 0.162, 6.756], [3.623, 8.076, 7.302], [0.2, 4.327, 9.662], [1.591, 1.682, 14.85], [5.194, 0.178, 8.364], [0.514, 9.245, 5.699], [6.644, 5.122, 7.307], [0.252, 3.848, 5.807], [9.777, 5.136, 6.046], [4.024, 4.515, 10.52], [4.071, 5.33, 11.905], [8.309, 4.967, 5.324], [8.735, 1.988, 18.876], [5.668, 8.465, 22.702], [5.669, 5.746, 22.518], [2.171, 7.0, 24.099], [2.17, 5.747, 22.518], [5.504, 7.191, 17.414], [9.06, 5.752, 20.389], [5.666, 1.745, 24.091], [7.44, 10.298, 20.566], [3.916, 0.452, 24.456], [7.1, 4.022, 16.802], [7.417, 9.583, 22.988], [0.418, 4.338, 23.005], [2.165, 3.22, 22.709], [5.537, 5.308, 16.614], [7.414, 2.892, 24.525], [9.164, 1.745, 24.094], [9.167, 3.223, 22.712], [9.602, 10.003, 18.592], [2.251, 0.396, 20.427], [2.808, 7.098, 16.808], [7.417, 8.147, 24.522], [2.161, 0.496, 22.504], [9.172, 5.751, 22.524], [9.164, 0.498, 22.505], [2.17, 8.467, 22.701], [0.179, 3.7, 15.421], [0.415, 2.892, 24.527], [5.666, 0.494, 22.504], [9.166, 4.824, 18.627], [3.917, 4.335, 22.998], [0.402, 8.455, 19.195], [0.388, 4.783, 20.914], [5.647, 5.87, 20.393], [3.919, 8.148, 24.52], [2.242, 5.4, 20.358], [4.1, 3.141, 18.658], [7.516, 3.549, 18.735], [4.008, 6.913, 19.894], [1.543, 6.792, 19.126], [5.668, 6.999, 24.1], [5.606, 4.673, 18.762], [0.714, 1.51, 19.705], [4.005, 4.462, 20.88], [7.414, 0.45, 24.46], [3.921, 5.704, 24.473], [2.201, 9.526, 18.863], [2.979, 7.243, 13.78], [0.423, 9.779, 20.889], [3.918, 9.583, 22.984], [7.417, 4.428, 20.78], [9.584, 1.367, 15.064], [7.418, 5.704, 24.478], [2.259, 4.082, 18.844], [9.168, 8.47, 22.71], [9.683, 7.569, 20.347], [9.337, 0.65, 20.25], [5.668, 3.219, 22.706], [0.426, 5.704, 24.481], [2.164, 1.745, 24.092], [5.251, 9.575, 18.83], [3.818, 8.164, 18.283], [5.476, 0.476, 20.27], [6.114, 0.355, 16.524], [0.419, 9.585, 22.986], [0.413, 0.45, 24.461], [9.17, 7.002, 24.106], [2.398, 8.352, 15.291], [7.417, 4.337, 23.003], [3.916, 9.785, 20.973], [3.915, 2.893, 24.522], [0.422, 8.148, 24.52], [2.511, 9.892, 13.876], [8.7, 8.766, 15.586], [0.863, 5.374, 17.088], [5.987, 2.152, 19.19], [2.389, 8.557, 11.594], [7.36, 8.756, 17.989], [3.762, 9.505, 16.454], [5.432, 5.6, 14.618], [3.69, 1.728, 20.167], [5.0, 8.826, 10.684], [0.542, 1.224, 17.304], [6.484, 5.784, 12.382], [3.253, 5.073, 14.027], [7.209, 2.018, 15.2], [0.543, 0.199, 11.916], [3.971, 4.195, 16.804], [7.225, 6.894, 19.842], [9.935, 7.54, 17.546], [9.187, 9.666, 13.259]]}, "run_times": ["melt and quench of 2 cells with the learned potential PET-MAD, 64 runs (163 atoms): 2,033 to 6,212 s each on 4 vCPUs (AMD EPYC, Intel Xeon).", "r²SCAN relaxation, 128 runs (163 atoms): 341 to 1,994 s each on 16 vCPUs (AMD EPYC, Intel Xeon).", "HSE06 single point, 4 runs (163 atoms): 802 to 1,280 s each on 16 vCPUs (AMD EPYC, Intel Xeon)."]}